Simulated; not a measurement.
{"formula": "Tb4GaSbS9", "space_group": "Aea2", "property": "the band gap in the modified Becke–Johnson potential, a semilocal stand-in for a hybrid", "method": {"name": "the mBJ potential, starting from the crystal as relaxed in r²SCAN", "program": "VASP 6.6.1", "run_in": "mBJ", "in_general": "Tran and Blaha's potential (2009) is made for gaps. It is self-consistent on the ground state's structure and magnetic order, without spin–orbit coupling. In our tests against measured gaps, it erred by 0.2 eV without bias for 29 common s–p semiconductors, where r²SCAN was 0.55 too low. mBJ averaged 0.7 too low for wide-gap insulators, 0.4 for empty d shells and 1.3 for copper(I). Open d shells can be far off. VASP gives the potential and its levels, and our own scripts find the band edges.", "caveats": ["The authors of mBJ fitted its two parameters to the measured band gaps of 23 solids, and this crystal may have been among them.", "Our PAW files hold the 4f electrons of Tb in the core, as those of a trivalent ion, so its 4f moments and levels are left out unless a method treats that shell by name."]}, "values": {"band_gap_in_mBJ_in_eV": 2.96, "excess_of_the_least_direct_gap_over_the_band_gap_in_mBJ_in_eV": 0.04}, "structure": {"cell": {"a": 13.535, "b": 13.895, "c": 14.151}, "sites": [["Tb", "8b", 0.0997, 0.1719, 0], ["Tb", "8b", 0.104, 0.1096, 0.4526], ["Tb", "8b", 0.1857, 0.1661, 0.7187], ["Tb", "8b", 0.1878, 0.3904, 0.4916], ["Ga", "8b", 0.0906, 0.3949, 0.2272], ["Sb", "8b", 0.114, 0.4207, 0.7635], ["S", "4a", 0, 0, 0.0078], ["S", "4a", 0, 0, 0.6349], ["S", "8b", 0.0125, 0.1927, 0.8199], ["S", "8b", 0.0694, 0.2538, 0.5751], ["S", "8b", 0.0816, 0.0941, 0.2561], ["S", "8b", 0.0997, 0.4093, 0.9361], ["S", "8b", 0.1886, 0.3011, 0.1324], ["S", "8b", 0.1972, 0.4867, 0.3154], ["S", "8b", 0.2444, 0.2324, 0.3868], ["S", "8b", 0.2466, 0.0579, 0.0711]], "relaxed_in": "r²SCAN", "starting_structure": "a measured one from the Crystallography Open Database"}, "notes_on_the_results": {"notes": ["Band gap in mBJ, by VASP, on the structure that r²SCAN gave: 2.96 eV, indirect, from a point near k = (0.36, 0.01, 0) to a point near k = (0.42, 0, 1). The least direct gap is 3.00 eV, at a point near k = (0.3, 0, 0.01). Here k is in the reciprocal axes of the conventional cell.", "The potential's strength c, which follows from the cell's mean of |∇ρ|/ρ, is 1.24. Becke and Johnson's own potential has c = 1.", "Band gap in r²SCAN itself, by our DFT code in the ground state: 2.60 eV, indirect, from a point near k = (0.35, 0.03, 0) to the zone-boundary point k = (0, 0, 1)."]}, "run_times": {"this_calculation": ["VASP, mBJ ground state and band-edge search (60 atoms, 8 k-points): 2.4 h on 16 vCPUs (AMD EPYC)."]}}